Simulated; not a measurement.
{"formula": "Ba2OSe", "space_group": "Pnma", "property": "refractive index and optical absorption", "method": {"name": "r²SCAN+rVV10 by independent particles, moved to HSE06's gap, without excitons, local fields, phonons or spin–orbit coupling", "program": "dft", "known_error": "In our tests on 54 crystals with direct gaps over 1.2 eV, it missed the refractive index measured below the gap by 3% on average, while Abbe numbers were about a quarter too high, and absorption near the edge was often only half the measured."}, "notes": ["The onsets share the error of HSE06's gap. In our tests on 150 semiconductors to which it gave 1 to 4 eV, HSE06 missed the measured gap by 0.3 eV on average, and was up to about 1 eV too narrow in ionic ones.", "The remaining notes are on the crystal's structure and ground state.", "The gap in r²SCAN+rVV10 is typically 20 to 30% too narrow, by our tests."], "caution": "The crystal's structure or ground state is in some doubt; see the notes after the results.", "values": {"refractive_index_at_long_wavelengths": 2.04, "electronic_permittivity": 4.18, "refractive_index_at_589_nm": 2.14, "refractive_index_at_589_nm_by_polarisation": {"along a": 2.11, "along b": 2.14, "along c": 2.18}, "birefringence_at_long_wavelengths": 0.042, "birefringence_at_589_nm": 0.067, "abbe_number": 13, "onset_of_direct_absorption_at_1_per_μm_eV": 3.16, "onset_above_band_gap_eV": 0.18, "onset_of_direct_absorption_at_10_per_μm_eV": 3.77, "direct_absorption_at_589_nm_per_μm": 0, "efficiency_of_an_ideal_solar_cell_0.5_μm_thick_by_direct_absorption_percent": 2.8}, "structure": {"cell": {"a": 6.814, "b": 4.415, "c": 16.91}, "sites": [["Ba", "4c", 0.1522, 0.25, 0.1927], ["Ba", "4c", 0.2626, 0.25, 0.9195], ["O", "4c", 0.2923, 0.25, 0.3306], ["Se", "4c", 0.2459, 0.25, 0.5691]], "relaxed_in": "r²SCAN+rVV10", "starting_structure": "a calculated one from the Open Quantum Materials Database"}, "ground_state": {"method": "r²SCAN+rVV10", "program": "dft", "energy_above_hull_meV_per_atom": 143, "magnetic_order": "none"}, "notes_on_the_results": {"notes": ["Every transition is moved up by 0.69 eV, which makes the least direct gap 2.98 eV, as in HSE06. That is also its band gap.", "The transition across r²SCAN+rVV10's least direct gap, at Γ, is forbidden or nearly so: its Kane energy 2|p|²/m is under 0.01 eV. The first transition at that point whose mean Kane energy is 1 eV or more lies 0.14 eV higher.", "Some polarisation reaches 1 per μm at 3.13 eV, and at 3.35 eV all of them do, a spread of 0.22 eV. By axis, it is first reached at 3.29 eV along a, 3.13 eV along b and 3.35 eV along c.", "Up to 10 eV, the mean ε₂, smoothed by 0.1 eV, has peaks of 3.9 at 4.6 eV and 5.2 at 7.5 eV.", "Sunlight (AM1.5G) offers 2.0 mA/cm² above the band gap of 2.98 eV, of which a film 500 nm thick on a mirror, with no reflection at its front, absorbs 1.1. With only the radiative loss of a perfect absorber with that gap, a film's efficiency would be 2.8%.", "The remaining notes are on the crystal's structure and ground state.", "Another structure of this formula, one built by analogy with a form of Ba₂OTe, in space group P4/nmm, lies 114 meV per atom below the crystal."]}, "run_times": {"this_property": ["HSE06 single point with band energies (16 atoms, 30 k-points, bands at 8 k-points): 25 s on 32 vCPUs (Intel Xeon).", "r²SCAN+rVV10 single point with independent-particle optics (16 atoms, 32 k-points, 213 bands, k·p interpolation between the k-points): 2.3 min on 4 vCPUs (Intel Xeon).", "r²SCAN+rVV10 single point with independent-particle optics (16 atoms, 32 k-points, 1 k-point for the optics, 72 empty bands): 69 s on 4 vCPUs (Intel Xeon).", "Together these used 27 vCPU-minutes."]}}